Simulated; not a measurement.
{"formula": "Yb2CuGe4O12", "space_group": "P-1", "property": "a calculation that gave no result", "of": {"calculation": "harmonic phonons", "settings": {"functional": "r2SCAN", "listed": true}}, "method": {"name": "harmonic phonons, for the crystal as relaxed in r²SCAN", "program": "dft"}, "notes": ["The remaining notes are on the crystal's structure and ground state.", "r²SCAN binds trivalent Yb too weakly, by about 0.6 eV for each Yb atom beyond its usual error, and divalent YbCl₂ by 0.4, in our tests against measurement. It also puts Yb's filled 4f levels too high, which narrows the gap of a compound of divalent Yb or closes it. r²SCAN binds monovalent Cu in oxides too weakly against divalent Cu and the metal, by about 0.1 eV for each Cu atom in our test against measurement. So it makes Cu₂O unstable against CuO and Cu, though the real one is stable.", "Beside the open 4f shell of trivalent Ce, Eu or Yb, the gap in r²SCAN usually opens at the 4f levels, and was 4 to 8 times too narrow in our tests on five oxides.", "r²SCAN can choose the wrong magnetic order, or give one to a crystal that really has none."], "caution": "The crystal's structure or ground state is in some doubt; see the notes after the results.", "structure": {"cell": {"a": 4.934, "b": 7.105, "c": 7.798, "alpha": 66.87, "beta": 87.61, "gamma": 77.63}, "sites": [["Yb", "2i", 0.0458, 0.7695, 0.4528], ["Cu", "1a", 0, 0, 0], ["Ge", "2i", 0.4206, 0.382, 0.7904], ["Ge", "2i", 0.4616, 0.1639, 0.2235], ["O", "2i", 0.2505, 0.0142, 0.7973], ["O", "2i", 0.2234, 0.4241, 0.5955], ["O", "2i", 0.2494, 0.7709, 0.1949], ["O", "2i", 0.2681, 0.3016, 0.008], ["O", "2i", 0.2258, 0.0661, 0.3891], ["O", "2i", 0.4024, 0.6587, 0.7141]], "relaxed_in": "r²SCAN", "starting_structure": "a calculated one from the Materials Project"}, "ground_state": {"method": "r²SCAN", "program": "dft", "energy_above_hull_meV_per_atom": 46, "magnetic_order": "ferrimagnetic", "kind_of_order_is_decided_in_this_method": false}, "notes_on_the_results": {"notes": ["It was stopped before it finished.", "The remaining notes are on the crystal's structure and ground state.", "The magnetic order is undecided, since the lowest states are too close to rank with confidence."]}, "run_times": {"this_calculation": ["r²SCAN single point, with its SCF unconverged, 339 runs (spin-polarised): from 7.0 min (19 atoms, 288 k-points) to 2.7 h (38 atoms, 144 k-points) on 16 vCPUs, summing to 327 h.", "r²SCAN single point, 15 runs (spin-polarised): from 6.8 min (19 atoms, 288 k-points) to 49 min (38 atoms, 144 k-points) on 16 vCPUs, summing to 6.2 h.", "r²SCAN single point, 35 runs (spin-polarised): from 9.5 min (19 atoms, 288 k-points) to 58 min (38 atoms, 144 k-points) on 32 vCPUs (Intel Xeon), summing to 17 h.", "PBEsol+U single point (19 atoms, 45 k-points, spin-polarised): 4.2 min on 4 vCPUs (Intel Xeon).", "PBEsol+U search for the lowest filling of the orbitals (19 atoms, 12 k-points, spin-polarised, light settings): 6.0 min on 4 vCPUs (Intel Xeon).", "Together these used 5876 vCPU-hours."]}}